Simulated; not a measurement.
{"formula": "ZnSc6S5", "space_group": "C2/m", "property": "Bader charges", "method": {"name": "r²SCAN, with Bader's analysis of the density", "program": "our DFT code", "known_error": "In our tests on over 100 crystals, our DFT code's and VASP's mean charges of an element differed by 0.01 e in the median, and by about 0.3 e at most, in perchlorates, where our DFT code's match a calculation with all the electrons."}, "notes": ["A Bader charge is not an oxidation state: in a salt it's usually smaller, and in an alloy it also counts how the atoms share the space.", "Our own script averages the atoms' charges, and gives any maximum of the density on a bond between two like atoms of a non-metal or metalloid to those atoms.", "Electrons between the atoms, as in an electride, count as an atom's unless the density has a maximum there."], "structure": {"cell": {"a": 6.435, "b": 11.132, "c": 6.428, "beta": 109.46}, "sites": [["Zn", "2a", 0, 0, 0], ["Sc", "4i", 0.2507, 0, 0.7523], ["Sc", "8j", 0.2507, 0.3333, 0.7512], ["S", "2d", 0, 0.5, 0.5], ["S", "4g", 0, 0.3338, 0], ["S", "4h", 0, 0.1676, 0.5]], "relaxed_in": "r²SCAN", "starting_structure": "a calculated one from the Alexandria database"}, "values": {"mean_charges_e": {"Zn": -1.79, "Sc": 1.61, "S": -1.58}, "mean_basin_volumes_Å3": {"Zn": 26.4, "Sc": 11.0, "S": 25.0}}, "ground_state": {"method": "r²SCAN", "program": "our DFT code", "energy_above_hull_meV_per_atom": 31, "magnetic_order": "none"}, "run_times": {"this_property": ["Our DFT code, r²SCAN single point with Bader charges (12 atoms, 8×8×8 k-mesh): 20 s on 16 vCPUs (AMD EPYC)."]}}